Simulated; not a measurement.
{"formula": "Nb2O5", "space_group": "I4/mmm", "property": "effective masses", "method": {"name": "r²SCAN without spin–orbit coupling or phonons, as the bare bands' conductivity masses, averaged over each edge's carriers at 300 K", "program": "The DFT code and BoltzTraP2 26.3.1"}, "notes": ["A carrier's mass is the harmonic mean over directions.", "The distance to the next band is the least at one k-point, among the states within 0.1 eV of the edge.", "A density-of-states mass gives the effective density of states at 300 K, and can lie under the conductivity mass where a band isn't parabolic.", "Values are capped at 50 mₑ. A heavier mass is only rough, and the interpolation's noise can make it far too light.", "Coordinates of k are in the reciprocal axes of the conventional cell.", "The remaining notes are on the crystal's structure and ground state.", "A real form can lie above another if it is made at high pressure or temperature. DFT can also misrank two forms, as r²SCAN puts rutile above anatase, and hcp Co above bcc.", "The gap in r²SCAN is typically 20 to 30% too narrow, by our tests."], "caution": "Some of these results are doubtful; see the notes after them.", "values": {"electron_mass_mₑ": 0.56, "electron_masses_by_direction_mₑ": {"in the ab plane": 0.79, "along c": 0.36}, "electron_density_of_states_mass_mₑ": 0.58, "effective_density_of_conduction_states_at_300_K_per_cm3": 1.1e+19, "conduction_bottom_at": "Γ", "distance_to_the_next_conduction_band_eV": 0.3, "hole_mass_mₑ": 13, "hole_masses_by_direction_mₑ": {"in the ab plane": "over 50", "along c": 4.4}, "hole_density_of_states_mass_mₑ": 9.3, "effective_density_of_valence_states_at_300_K_per_cm3": 7.1e+20, "valence_top_at": "zone-boundary point k = (0.5, 0, 0.5)", "distance_to_the_next_valence_band_eV": 0.02}, "measured": ["Measured on Nb2O5 (α): electron mass 4 m_e (oxygen-deficient, n-type, Seebeck effect).", "Measured on Nb2O5 (phase not stated): electron mass 3 m_e (density-of-states)."], "structure": {"cell": {"a": 20.461, "c": 3.801}, "sites": [["Nb", "8i", 0.1313, 0, 0], ["Nb", "8i", 0.4003, 0, 0], ["Nb", "16l", 0.1351, 0.2661, 0], ["O", "8h", 0.0697, 0.0697, 0], ["O", "8h", 0.2062, 0.2062, 0], ["O", "8j", 0.0665, 0.5, 0], ["O", "8j", 0.3553, 0.5, 0], ["O", "16l", 0.0693, 0.2098, 0], ["O", "16l", 0.0686, 0.3474, 0], ["O", "16l", 0.2104, 0.3514, 0]], "relaxed_in": "r²SCAN", "starting_structure": "a calculated one from the Materials Project"}, "ground_state": {"method": "r²SCAN", "program": "dft", "energy_above_hull_meV_per_atom": 16, "magnetic_order": "none"}, "notes_on_the_results": {"notes": ["Holes, whose edge lies at the zone-boundary point k = (0.5, 0, 0.5): 650 mₑ in the ab plane and 4.37 along c, with a harmonic mean of 12.9. Their density-of-states mass, with all bands and valleys, is 9.29 mₑ. At the edge's own wavevector, the next band lies 0.04 eV lower. Among the states within 0.1 eV of the edge, that vertical distance falls to about 0.02 eV.", "The remaining notes are on the crystal's structure and ground state.", "The crystal lies 16 meV per atom above another structure of this formula, a measured one (COD 1528678) in space group C2/c."], "on_the_method": {"known_error": "We have no test on bands as narrow as its holes', whose masses depend strongly on the functional, and whose real carriers often hop as small polarons, while in our tests the electrons' masses of 12 semiconductors were 8% off HSE06's."}}, "run_times": {"this_property": ["r²SCAN single point with band energies, 5 runs (56 atoms, 12 k-points): from 24 s (bands at 21 k-points) to 9.2 min (bands at 320 k-points) on 16 vCPUs, summing to 15 min.", "BoltzTraP2, band interpolation and Boltzmann transport (56 atoms, 7 bands, 121 irreducible k-points): 2 s on 4 vCPUs (AMD EPYC).", "Together these used 4.0 vCPU-hours."]}}